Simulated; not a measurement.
{"formula": "LaRuZn", "space_group": "P2_1/c", "property": "orbital make-up of the electronic states", "method": {"name": "r²SCAN, with Löwdin's projections of the states", "program": "our DFT code", "known_error": "In our tests on 61 crystals, our DFT code and VASP agreed within 0.05 eV on a centre and 1 point on a share nine times in ten, but another choice of orbitals often changes a share by 10 to 60% of itself, and typically moves a centre by 0.1 eV, or by 0.3 for an early metal's d and 0.7 for a metal's p."}, "notes": ["Our DFT code projects the states on free atoms' orbitals, made orthogonal by Löwdin's method, and our own script averages over energy, so counts and shares are approximate.", "A shell's centre is the mean energy of the middle 80% of its filled states, over all its element's atoms, and its marks are the means around their 10% and 90% points. Its count includes its share of the bonds, so a formally empty shell has one too.", "In our tests against measurement (in arXiv:1505.05245 and arXiv:2007.11150), r²SCAN put the d states of Zn and Cd 1.6 to 3.2 eV too high.", "Energies are from the Fermi level, and states are counted down to −12 eV, or −17 for La 5d and Zn 3d. A shell may have gaps between its marks, so its centre is a mean and needn't be a level. Weight in a distant band can pull a mark far out, and the centre too.", "Densities of states are of both spins, and are converged to about 5%, except beside narrow peaks and in dips. Those at the Fermi level are averaged over about 0.1 eV, so beside a steep edge they take in its tail.", "The rest of the states lies in shells that aren't named, such as most elements' outer s, or in no orbital, as between the atoms. Most metals' empty p shells aren't projected on, so their neighbours' counts and shares take in part of that weight.", "The d shell of La is wide enough to take in part of the neighbours' states, so its weight in the filled states and at the Fermi level can be too high.", "The f shell of La is empty in the free atom, so its count is mixed in from other states, and its weight in the filled states and at the Fermi level depends much on the projection."], "structure": {"cell": {"a": 6.148, "b": 5.804, "c": 7.652, "beta": 111.19}, "sites": [["La", "4e", 0.1938, 0.0885, 0.3677], ["Ru", "4e", 0.19, 0.6185, 0.5602], ["Zn", "4e", 0.4064, 0.5923, 0.3221]], "relaxed_in": "r²SCAN", "starting_structure": "a calculated one from the Alexandria database"}, "values": {"filled_shells": {"La 5d": {"electrons_per_atom": 2.3, "centre_eV": -2.21, "lower_mark_eV": -4.9, "upper_mark_eV": -0.5}, "La 4f": {"electrons_per_atom": 0.2, "centre_eV": -1.49, "lower_mark_eV": -3.3, "upper_mark_eV": -0.4}, "Ru 4d": {"electrons_per_atom": 7.6, "centre_eV": -1.91, "lower_mark_eV": -3.3, "upper_mark_eV": -0.7}, "Zn 3d": {"electrons_per_atom": 9.9, "centre_eV": -7.14, "lower_mark_eV": -7.3, "upper_mark_eV": -7.0}}, "states_at_the_fermi_level_per_eV_per_atom": 0.5, "mean_states_per_eV_per_atom_in_ranges_from_the_fermi_level": {"−1.5 to 0 eV": 1.01, "−0.3 to 0 eV": 0.58, "0 to 0.3 eV": 0.48, "0 to 1.5 eV": 0.69}, "shares_at_the_fermi_level_percent": {"Ru 4d": 41, "La 5d": 29, "La 4f": 4, "Zn 3d": 1, "the rest": 25}, "states_at_the_fermi_level_per_eV_per_atom_of_its_element": {"La 5d": 0.43, "La 4f": 0.056, "Ru 4d": 0.61, "Zn 3d": 0.012}}, "ground_state": {"method": "r²SCAN", "program": "our DFT code", "energy_above_hull_meV_per_atom": 65, "magnetic_order": "none"}, "notes_on_the_results": {"notes": ["Within 1.5 eV of the Fermi level the density of states, per eV and atom and averaged over about 0.1 eV, is highest (1.36) at −1.00 eV. Within 1.5 eV of the Fermi level it is lowest (0.46) at +0.10 eV."]}, "run_times": {"this_property": ["Our DFT code, r²SCAN single point with density of states (12 atoms, 180 k-points, 1,296-point k-mesh for the density of states): 53 s on 16 vCPUs (AMD EPYC)."]}}